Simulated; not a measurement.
{"formula": "Y3NiSn5", "space_group": "P-62m", "property": "electric field gradients and quadrupole couplings", "method": {"name": "r²SCAN", "program": "our DFT code", "known_error": "In our tests on 74 crystals, 83 quadrupole couplings of various elements lay typically 10% from the measured ones, and within 25% four times in five, though small ones can be far off."}, "notes": ["The gradients are for atoms at rest. Vzz is the tensor's principal value of largest size. A coupling is the size of eQVzz/h, for the isotope's tabulated quadrupole moment Q (Stone, IAEA, INDC(NDS)-0833, 2021). A site's number counts its element's sites in the structure's order.", "Spin–orbit coupling is left out, which can move the gradients at and beside Sn. In our tests it moved some heavy elements' by next to nothing, and Bi's in Bi₂Se₃ by over half.", "The gradient at Ni is less sure than the known error says. In our repeats of gradients over 0.3 × 10²¹ V/m² that passed our other checks, our DFT code's and VASP's sizes differed by over a quarter at 17 of 48 sites of Ni and 12 of 44 of Ir, against 4% of all others."], "caution": "Some of these results are doubtful; see the notes after them.", "structure": {"cell": {"a": 7.752, "c": 4.223}, "sites": [["Y", "3f", 0.3748, 0, 0], ["Ni", "1a", 0, 0, 0], ["Sn", "2d", "1/3", "2/3", 0.5], ["Sn", "3g", 0.7679, 0, 0.5]], "relaxed_in": "r²SCAN", "starting_structure": "a calculated one from the Alexandria database"}, "values": {"sites": {"Y": {"Vzz_1e21_V_per_m2": -1.78, "asymmetry": 0.07}, "Ni": {"Vzz_1e21_V_per_m2": -1.49, "asymmetry": 0.0, "Vzz_axis": "along c", "isotope": "61Ni", "quadrupole_coupling_size_MHz": 5.84, "highest_NQR_line_MHz": 2.92}, "Sn1": {"Vzz_1e21_V_per_m2": -18.7, "asymmetry": 0.0}, "Sn2": {"Vzz_1e21_V_per_m2": -13.7, "asymmetry": 0.88}}}, "ground_state": {"method": "r²SCAN", "program": "our DFT code", "energy_above_hull_meV_per_atom": 107, "magnetic_order": "none"}, "notes_on_the_results": {"notes": ["By Löwdin's projections, Ni's d orbitals hold 8.96 electrons, and dxy + dx²−y² − (dxz + dyz)/2 − dz² is +0.01, with z along the axis of Vzz. These counts move charge from anions to cations, so they compare only between sites with like neighbours, and to about 0.03 electron. A positive imbalance makes Vzz more positive, but uneven p orbitals, which aren't counted, often outweigh it.", "At Y, Sn1 and Sn2, a coarser mesh of k-points may change the gradient by up to a quarter, or by 0.04 × 10²¹ V/m² where it is small.", "Where the asymmetry is near 1, Vzz's sign and axis say little."]}, "run_times": {"this_property": ["Our DFT code, r²SCAN single point with electric field gradients (9 atoms, 2,299 k-points): 30 s on 16 vCPUs (Intel Xeon).", "Our DFT code, r²SCAN single point with electric field gradients (9 atoms, 960 k-points): 92 s on 4 vCPUs (Intel Xeon).", "Our DFT code, r²SCAN single point (9 atoms, 588 k-points): 83 s on 4 vCPUs (Intel Xeon).", "Together these used 20 vCPU-minutes."]}}